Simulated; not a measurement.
{"formula": "Ba2SmOsO6", "space_group": "Fm-3m", "property": "orbital make-up of the electronic states", "method": {"name": "r²SCAN, with Löwdin's projections of the states", "program": "our DFT code", "known_error": "In our tests on 61 crystals, our DFT code and VASP agreed within 0.05 eV on a centre and 1 point on a share nine times in ten, but another choice of orbitals often changes a share by 10 to 60% of itself, and typically moves a centre by 0.1 eV, or by 0.3 for an early metal's d and 0.7 for a metal's p."}, "notes": ["Our DFT code projects the states on free atoms' orbitals, made orthogonal by Löwdin's method, and our own script averages over energy, so counts and shares are approximate.", "A shell's centre is the mean energy of the middle 80% of its filled states, over all its element's atoms, and its marks are the means around their 10% and 90% points. Its count includes its share of the bonds, so a formally empty shell has one too.", "What a shell has below the lowest energy that is counted, as in the 2s bands of N, O and F, is left out, so its count can be short.", "Energies are from the valence-band top, and states are counted down to −12 eV, or −17 for Ba 5p. A shell may have gaps between its marks, so its centre is a mean and needn't be a level. Weight in a distant band can pull a mark far out, and the centre too.", "The shares of the highest filled and the lowest empty state are means over any states that are degenerate with them. Those within 0.3 eV can differ, since a flatter band nearby can outweigh that state.", "The rest of the states lies in shells that aren't named, such as most elements' outer s, or in no orbital, as between the atoms. Most metals' empty p shells aren't projected on, so their neighbours' counts and shares take in part of that weight.", "The empty d shell of Ba is projected on for the shares, and not for the counts.", "The d shells of Ba and Sm are wide enough to take in part of the neighbours' states, so their weight in the filled states can be too high.", "These states are calculated without spin–orbit coupling, which would split Ba 5p and Os 5d.", "The remaining notes are on the crystal's structure and ground state.", "Sm is calculated as trivalent, with its 4f electrons held in the core, so their moment and levels are left out. Its PAW file is pslibrary's, regenerated with an added f projector that was set by agreement with VASP.", "Sm's empty 4f level may really lie below the conduction band, and narrow the gap.", "The ground state's values with spin–orbit coupling are our DFT code's without it, plus the changes that VASP finds in r²SCAN, since our DFT code can't add it with our PAW files that hold 4f electrons in the core.", "The magnetic orders were compared without spin–orbit coupling, which is strong on Os, and can change which is lowest.", "r²SCAN can choose the wrong magnetic order, or give one to a crystal that really has none."], "caution": "The crystal's structure or ground state is in some doubt; see the notes after the results.", "structure": {"cell": {"a": 8.473}, "sites": [["Ba", "8c", 0.25, 0.25, 0.25], ["Sm", "4a", 0, 0, 0], ["Os", "4b", 0.5, 0.5, 0.5], ["O", "24e", 0.2685, 0, 0]], "relaxed_in": "r²SCAN", "starting_structure": "a calculated one from the Materials Project"}, "values": {"filled_shells": {"Ba 5p": {"electrons_per_atom": 5.9, "centre_eV": -12.5, "lower_mark_eV": -12.7, "upper_mark_eV": -12.0}, "Sm 5d": {"electrons_per_atom": 1.4, "centre_eV": -3.93, "lower_mark_eV": -6.3, "upper_mark_eV": -1.6}, "Os 5d": {"electrons_per_atom": 5.2, "centre_eV": -4.51, "lower_mark_eV": -6.4, "upper_mark_eV": -0.4}, "O 2p": {"electrons_per_atom": 5.0, "centre_eV": -3.47, "lower_mark_eV": -6.0, "upper_mark_eV": -1.8}}, "shares_within_0.3_eV_of_the_valence_band_top_percent": {"Os 5d": 47, "O 2p": 46, "Ba 5d": 4, "Sm 5d": 1, "the rest": 2}, "shares_within_0.3_eV_of_the_conduction_band_bottom_percent": {"Os 5d": 62, "Sm 5d": 16, "O 2p": 15, "Ba 5d": 6, "the rest": 2}, "shares_of_the_highest_filled_state_percent": {"O 2p": 49, "Os 5d": 47, "Ba 5d": 2, "the rest": 1}, "shares_of_the_lowest_empty_state_percent": {"Os 5d": 63, "Sm 5d": 19, "O 2p": 10, "Ba 5d": 6, "the rest": 2}}, "ground_state": {"method": "r²SCAN", "program": "our DFT code", "energy_above_hull_meV_per_atom": 0, "magnetic_order_without_4f_moments": "antiferromagnetic"}, "notes_on_the_results": {"notes": ["The highest energy at which Ba 5p holds most of the states is −12.32 eV, and the next band begins 5.55 eV above that.", "The remaining notes are on the crystal's structure and ground state.", "Without a U, the gap in r²SCAN of a compound with moments on an open d shell can be several times too narrow."]}, "run_times": {"this_property": ["Our DFT code, r²SCAN single point with density of states, 2 runs (20 atoms, 100 k-points, 700-point k-mesh for the density of states, spin-polarised): 36 to 49 s each on 16 vCPUs (AMD EPYC).", "Of these, the runs added for the analysis of the shells (methods run: r²SCAN) used 9.6 vCPU-minutes.", "Of these, the runs added for the analysis of the band edges (methods run: r²SCAN) used 13 vCPU-minutes.", "A calculation may also rest on runs that weren't added for it."]}}